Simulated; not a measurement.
{"formula": "Sc4PtIn3", "space_group": "P4/mmm", "property": "magnetic ground state among collinear orders", "method": {"name": "r²SCAN", "program": "dft", "known_error": "On metals with no moment on V to Ni or in an f shell in our tests, it told rightly whether a magnet has a net moment or is an antiferromagnet in 4 of 7, gave moments to 7 of 18 that have no magnetic order, and made weak magnets' moments several times too large. Its competing phases and elements may have used any of our builds. Put on one zero, their energies agreed within 0.13 meV per atom in nine of ten, but about one magnetic run in fifty ended in another state."}, "notes": ["The moments are spins alone, and a site's is that within a sphere whose radius is about 0.4 of its atom's shortest bond.", "A label such as Sc1 counts that element's sites, in the structure's order.", "The values with spin–orbit coupling rest on a further run, with no atom moved and the spins started along c. All the others leave it out.", "r²SCAN can give a metal moments that are too large, or that the real one lacks, and can choose the wrong order."], "caution": "Some of these results are doubtful; see the notes after them.", "structure": {"cell": {"a": 3.254, "c": 16.111}, "sites": [["Sc", "2g", 0, 0, 0.101], ["Sc", "2g", 0, 0, 0.3671], ["Pt", "1c", 0.5, 0.5, 0], ["In", "1d", 0.5, 0.5, 0.5], ["In", "2h", 0.5, 0.5, 0.2358]], "relaxed_in": "r²SCAN", "starting_structure": "a calculated one from the Alexandria database"}, "values": {"magnetic_order": "antiferromagnetic", "kind_of_order_is_decided_in_this_method": false, "net_moment_μB_per_formula_unit": 0.0, "site_moments_μB": {"Sc1": [0.04, -0.04], "Sc2": [0.37, -0.37]}, "with_spin_orbit": {"sizes_of_spin_moments_μB": {"Sc": {"from": 0.06, "to": 0.38}}}, "without_it_on_the_same_k_points": {"sizes_of_spin_moments_μB": {"Sc": {"from": 0.07, "to": 0.38}}}, "list_of_orders": [{"order": "the ground state's order (spins opposed in none of the Sc2–Sc2 pairs at 3.24 Å, all at 4.29 Å and none at 11.91 Å)", "energy_meV_per_magnetic_atom": -5.3}, {"order": "spins opposed in none of the Sc2–Sc2 pairs at 3.24 Å, all at 4.29 Å and all at 11.91 Å", "energy_meV_per_magnetic_atom": -4.4}, {"order": "spins opposed in none of the Sc2–Sc2 pairs at 3.24 Å, none at 4.29 Å and all at 11.91 Å", "energy_meV_per_magnetic_atom": -1.0}, {"order": "parallel spins", "energy_meV_per_magnetic_atom": 0}]}, "ground_state": {"method": "r²SCAN", "program": "dft", "energy_above_hull_meV_per_atom": 42}, "notes_on_the_results": {"notes": ["By their coarse meshes of k-points, the list's energies can be several meV off.", "The magnetic order is undecided, since the lowest states are too close to rank with confidence. One of them has a net moment of 0.9 μB per formula unit, and the values are for another. Spins are parallel out to 3.25 Å, and opposed in all of the Sc2–Sc2 pairs at 4.28 Å and in none at 4.60 Å. The spins form (001) layers 4.3 to 11.8 Å apart, two up and two down.", "This is the lowest state found from 14 collinear starts. The list's distances and energies, per magnetic atom, are from rougher runs with fewer k-points, on the structure relaxed from parallel spins. With the two compared states relaxed and with the full k-points, this state lies 2.7 meV per magnetic atom below parallel spins. The list leaves out further states, from +14.0 up. The atoms that count as magnetic here are half of the Sc."]}}